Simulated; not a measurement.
{"formula": "MnTi(SO4)3", "space_group": "R3c", "property": "lattice thermal conductivity", "of": {"temperature_K": 300}, "method": {"name": "the phonons' Boltzmann equation with three-phonon, four-phonon and isotope scattering but none by spins, and wave-like tunnelling between branches, on forces from r²SCAN+U", "program": "The DFT code, and phono3py 4.13, with our own scripts for the force constants, the four-phonon rates and the isotopes' scattering", "known_error": "In our test of r²SCAN near 300 K on 44 crystals that are bonded in three dimensions, it lay typically 13% above single crystals' measured values and 50% above polycrystals', and one in ten was off by a factor of 2. None of those was a metal or a magnet, or held hydrogen. Our first tests had four-phonon rates from the quartic constants alone. With this record's method, on r²SCAN's or r²SCAN+rVV10's forces from the DFT code, 68 crystals' conductivities near 300 K lay a median of 12% above their measured values, and missed them by a factor of 1.3 on average. Most of those have no molecular ion."}, "notes": ["The crystal is taken as perfectly ordered, and any mixing of its elements on one kind of site, as in a solid solution, would usually lower the conductivity, and greatly if their masses differ widely.", "The conductivity is a mean over directions, for the perfect lattice as it is at 0 K, whether or not that survives to this temperature.", "The force constants were fitted to the forces in 48 randomly displaced supercells, with Born charges found by perturbation theory with PBEsol+U, on the crystal as relaxed in that, with a U of 3.9 eV on Mn.", "The forces are those of the antiferromagnetic state that was calculated, at 0 K. Heat that the spins carry is left out, and so is their scattering of phonons. That scattering would lower the lattice's part, above all where the spins are disordered. In our test at 300 K, MnF₂, MnO and MnTe, and NiO and Fe₂O₃ with a U, came out at 0.7 to 1.4 times their measured conductivities, but Cr₂O₃ at 3.4 times.", "The strongest bonds set the cubic forces' share, which says little of a loosely held atom.", "The carriers' medians are weighted by the heat that each mode carries, and that of the free path needn't be the product of the other two. These medians follow whichever modes still carry the heat, so more scattering can raise them.", "Branches are counted from the lowest at each wavevector.", "The phonons' mesh has 225 wavevectors, and a listed mode's share of the heat is that of all its equivalent wavevectors together. The modes nearest Γ also stand for the longer waves that the mesh misses, so their shares, and those of the lowest frequencies, depend on the mesh.", "Tunnelling between branches is in the conductivity, and is left out of the shares of the heat and of the medians.", "An element's sites are numbered in the order in which the structure lists them.", "The heat capacity and the diffusivity too are the vibrations' alone.", "Wavevectors q are in the reciprocal axes of the conventional cell.", "The remaining notes are on the crystal's structure and ground state.", "In our tests on oxides of divalent Mn or Ni, the gap in r²SCAN with a U was mostly too narrow, by up to 1.8 eV.", "r²SCAN+U can choose the wrong magnetic order, or give one to a crystal that really has none."], "structure": {"cell": {"a": 8.246, "c": 23.972}, "sites": [["Mn", "6a", 0, 0, 0.0097], ["Ti", "6a", 0, 0, 0.2057], ["S", "18b", 0.054, 0.3718, 0.2761], ["O", "18b", 0.039, 0.2352, 0.9616], ["O", "18b", 0.0778, 0.229, 0.5675], ["O", "18b", 0.0808, 0.2175, 0.2531], ["O", "18b", 0.1873, 0.446, 0.3249]], "relaxed_in": "r²SCAN+U (U = 1.7 eV on Mn and 1.4 eV on Ti)", "starting_structure": "a guess, made by putting other elements into another crystal's structure, and relaxing or resizing it with learned potentials"}, "values": {"conductivity_W_per_m_K": 2.0, "conductivity_by_axis_W_per_m_K": {"a": 1.6, "b": 1.6, "c": 2.8}, "isotopically_pure_conductivity_W_per_m_K": 2.0, "conductivity_in_100_nm_grains_W_per_m_K": 1.7, "conductivity_by_axis_within_one_100_nm_grain_W_per_m_K": {"a": 1.4, "b": 1.4, "c": 2.4}, "frequency_below_which_heat_is_carried_in_100_nm_grains_cm-1": {"50%": 57, "90%": 326}, "percent_of_heat_by_the_lowest_three_branches_in_100_nm_grains": 61, "lattice_thermal_diffusivity_mm2_per_s": 1.0, "isochoric_heat_capacity_MJ_per_m3_K": 1.92, "heat_carriers": {"median_free_path_nm": null, "median_speed_km_per_s": 3.6, "median_lifetime_ps": null, "percent_of_heat_capacity_that_carries_half_the_heat": null}, "frequency_below_which_heat_is_carried_cm-1": {"50%": 49, "90%": 298}, "percent_of_heat_by_frequency_cm-1": {"0 to 50": 52, "50 to 100": 24, "100 to 150": 6, "150 to 200": 3, "200 to 250": 3, "250 to 300": 3, "300 to 350": 3, "350 to 400": 3, "over 400": 4}, "percent_of_heat_by_branch": {"1": 28, "2": 23, "3": 17, "4": 1, "5": 1, "6": 1, "7 to 102": 27}, "modes_that_carry_the_most_heat": [{"branch": 3, "at": "q = (1/5, 0, 0)", "equivalent_wavevectors": 6, "frequency_cm-1": 49, "speed_km_per_s": 5.6, "lifetime_ps": null, "percent_of_heat": null}, {"branch": 1, "at": "q = (1/5, 0, 1/3)", "equivalent_wavevectors": 6, "frequency_cm-1": 34, "speed_km_per_s": 5.0, "lifetime_ps": null, "percent_of_heat": null}, {"branch": 2, "at": "q = (1/5, 0, 0)", "equivalent_wavevectors": 6, "frequency_cm-1": 37, "speed_km_per_s": 5.5, "lifetime_ps": null, "percent_of_heat": null}, {"branch": 1, "at": "q = (1/5, 0, 0)", "equivalent_wavevectors": 6, "frequency_cm-1": 29, "speed_km_per_s": 3.6, "lifetime_ps": null, "percent_of_heat": null}, {"branch": 2, "at": "q = (1/5, 0, 1/3)", "equivalent_wavevectors": 6, "frequency_cm-1": 41, "speed_km_per_s": 3.8, "lifetime_ps": null, "percent_of_heat": null}, {"branch": 3, "at": "q = (0, 0, 1/3)", "equivalent_wavevectors": 2, "frequency_cm-1": 34, "speed_km_per_s": 7.0, "lifetime_ps": null, "percent_of_heat": null}, {"branch": 3, "at": "q = (1/5, 0, 1/3)", "equivalent_wavevectors": 6, "frequency_cm-1": 58, "speed_km_per_s": 4.8, "lifetime_ps": null, "percent_of_heat": null}, {"branch": 2, "at": "q = (0, 1/5, 1/3)", "equivalent_wavevectors": 6, "frequency_cm-1": 27, "speed_km_per_s": 2.7, "lifetime_ps": null, "percent_of_heat": null}], "heat_capacity_weighted_anharmonic_linewidth_percent_of_frequency": 2.8, "cubic_forces_at_classical_thermal_displacements_percent_of_harmonic": 13, "four_phonon_percent_of_heat_carrying_phonons_scattering": 10, "tunnelling_percent_of_conductivity": 27}, "ground_state": {"method": "r²SCAN+U", "program": "dft", "energy_above_hull_meV_per_atom": 0, "magnetic_order": "antiferromagnetic"}, "notes_on_the_results": {"notes": ["The isotopes' scattering is by Tamura's formula, with each atom's density of modes from our own sum over 9,803 wavevectors, in place of phono3py's widths.", "The four-phonon rates are our own sum of the golden rule. Beside the quartic constants, their amplitude has the cubic ones in second order, which cancel much of the quartic term where stiff bonds swing.", "Resonances, which the three-phonon rates already count, are subtracted from the four-phonon ones, and a rate that then falls below zero is set to zero.", "The mean conductivity may not be converged, since in the relaxation-time approximation it changes by 12% between a coarser mesh of phonons and this one.", "The conductivity along c may not be converged, since the mesh of phonons has no more wavevectors along c than the coarser one that checks it.", "In a piezoelectric crystal single modes' lifetimes are sensitive to the dynamical quadrupoles, which are left out. So the listed modes have no lifetimes or shares of the heat, and only the speed is given for the carriers.", "The conductivity would be 9% higher without four-phonon scattering, and unchanged in the relaxation-time approximation.", "Our own correction for the longest sound waves, which phono3py's mesh samples poorly, gives 12% of the conductivity.", "The grains' walls are taken to scatter every phonon. The conductivity in grains includes 0.54 W/(m K) of tunnelling, which was calculated again with the walls' scattering added to the modes' widths. The values by axis within one grain include tunnelling.", "Tunnelling isn't calculated again for the mean values without four-phonon scattering and with one isotope of each element, but is held at 0.54 W/(m K).", "By the fitted force constants, the lowest optical mode at Γ is 69 cm⁻¹, with 81% of its kinetic energy on O (25% on O3 and 22% on O4) and 15% on S; and the lowest mode of the waves that double the cell, at q = (0, 1/2, 1), is 47 cm⁻¹, with 56% of its kinetic energy on O (17% on O2 and 14% on O1), 16% on S, 16% on Mn and 11% on Ti. A mode can be low because its atoms are heavy, so these shares needn't show which atom is held most loosely.", "A separate calculation of its harmonic spectrum, by frozen waves, found no imaginary mode at its own wavevectors."]}, "run_times": {"this_property": ["Drawing of randomly displaced supercells: 3 s on 4 vCPUs (AMD EPYC).", "r²SCAN+U single point, 52 runs (spin-polarised): from 24 s (102 atoms, 4 k-points) to 3.9 min (170 atoms, 4 k-points) on 16 vCPUs, summing to 60 min.", "PBEsol+U single point (34 atoms, 25 k-points, spin-polarised): 22 s on 4 vCPUs (AMD EPYC).", "PBEsol+U single point (34 atoms, 108 k-points, spin-polarised): 31 s on 16 vCPUs (AMD EPYC).", "PBEsol+U relaxation (34 atoms, 25 k-points, spin-polarised, 7 steps): 19 s on 16 vCPUs (AMD EPYC).", "PBEsol+U single point with band energies, 2 runs (34 atoms, 108 k-points, spin-polarised): 53 s (bands at 41 k-points) and 62 s (bands at 45 k-points) on 16 vCPUs (AMD EPYC).", "PBEsol+U DFPT permittivity and Born charges with their ground state (34 atoms, 50 k-points, further k-points of its own for the field's response, spin-polarised): 1.8 min on 16 vCPUs (Intel Xeon).", "phono3py and our own script, phonon Boltzmann transport with three-phonon scattering and randomly sampled four-phonon processes, after a fit of force constants to given forces (34 atoms, 225 three-phonon q-points): 16 min on 16 vCPUs (AMD EPYC).", "Together these used 22 vCPU-hours."]}}